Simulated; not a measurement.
{"formula": "CaIn2S4", "space_group": "Cccm", "property": "Seebeck coefficient against doping and temperature", "of": {"carriers": "holes"}, "method": {"name": "Boltzmann equation at a constant relaxation time, on r²SCAN's bands with spin–orbit coupling", "program": "The DFT code and BoltzTraP2 26.3.1", "known_error": "In our only tests with gaps over 1 eV in r²SCAN, on three oxides and TiCoSb, whose gaps reach 2.2 eV, it fell short of all 14 measured coefficients, typically by a third. Our checks add no k-points between the lines that a note describes, so a value can occasionally be off by several times what they show, above all where many bands cross near an edge, as in a supercell."}, "notes": ["Each mass is that of one parabolic band with as many holes and the same conductivity or Seebeck coefficient.", "The values without an axis are for grains of all orientations side by side.", "While one sign of carrier conducts, the coefficient depends on how the relaxation time changes with energy, and not on its length. The second set of values has scattering in proportion to the density of states, which in doped crystals missed measurements by more, nearly always falling short, and sometimes had the wrong sign.", "The highest power factor is sought among the dopings of 10¹⁷ to 10²¹ per cm³ that give the coefficient the carriers' own sign, and leave the Fermi level within 0.5 eV of the gap.", "Doping only moves the Fermi level in the static crystal's bands, which is crude at 10²¹ per cm³. Phonon drag and polarons are left out, and whether the crystal can be so doped or so heated isn't calculated.", "The remaining notes are on the crystal's structure and ground state.", "The gap in r²SCAN is typically 20 to 30% too narrow, by our tests."], "values": {"net_doping_per_cm3": [1e+18, 1e+19, 1e+20, 1e+21], "seebeck_coefficient_microvolt_per_K": {"300 K": [582, 386, 204, 62], "600 K": [684, 486, 291, 120], "900 K": [740, 542, 345, 163]}, "seebeck_coefficient_with_scattering_by_density_of_states_microvolt_per_K": {"300 K": [496, 301, 128, 27], "600 K": [607, 410, 219, 65], "900 K": [669, 471, 276, 101]}, "seebeck_coefficient_by_axis_microvolt_per_K": {"a": {"300 K": [578, 382, 203, 72], "600 K": [688, 490, 296, 124], "900 K": [742, 544, 347, 162]}, "b": {"300 K": [568, 372, 191, 53], "600 K": [670, 472, 278, 111], "900 K": [730, 531, 335, 156]}, "c": {"300 K": [611, 414, 227, 67], "600 K": [701, 503, 307, 128], "900 K": [752, 554, 357, 170]}}, "conductivity_over_relaxation_time_1e18_per_ohm_m_s": {"300 K": [0.032, 0.31, 3.0, 23], "600 K": [0.026, 0.26, 2.5, 21], "900 K": [0.021, 0.21, 2.1, 18]}, "conductivity_over_relaxation_time_by_axis_1e18_per_ohm_m_s": {"a": {"300 K": [0.017, 0.17, 1.7, 13], "600 K": [0.014, 0.14, 1.4, 12], "900 K": [0.012, 0.12, 1.2, 11]}, "b": {"300 K": [0.051, 0.51, 4.7, 31], "600 K": [0.037, 0.37, 3.6, 27], "900 K": [0.029, 0.29, 2.8, 23]}, "c": {"300 K": [0.026, 0.26, 2.7, 25], "600 K": [0.026, 0.26, 2.5, 23], "900 K": [0.023, 0.23, 2.2, 20]}}, "fermi_level_below_the_valence_band_top_eV": {"300 K": [-0.1, -0.04, 0.03, 0.15], "600 K": [-0.28, -0.16, -0.03, 0.13], "900 K": [-0.48, -0.3, -0.12, 0.1]}, "conductivity_mass_in_electron_masses": {"300 K": [0.89, 0.9, 0.93, 1.2], "600 K": [1.1, 1.1, 1.1, 1.4], "900 K": [1.3, 1.3, 1.4, 1.6]}, "seebeck_mass_in_electron_masses": {"300 K": [2.0, 2.0, 2.1, 2.1], "600 K": [2.2, 2.2, 2.2, 2.3], "900 K": [2.3, 2.3, 2.3, 2.3]}, "highest_power_factor_over_relaxation_time_1e10_W_per_m_K2_s": {"300 K": 14, "600 K": 32, "900 K": 48}, "doping_at_that_power_factor_per_cm3": {"300 K": 3e+20, "600 K": 5e+20, "900 K": 1e+21}, "seebeck_coefficient_at_that_power_factor_microvolt_per_K": {"300 K": 141, "600 K": 160, "900 K": 165}, "gap_of_these_bands_eV": 2.61}, "structure": {"cell": {"a": 6.544, "b": 10.208, "c": 10.259}, "sites": [["Ca", "4a", 0, 0, 0.25], ["In", "8l", 0.0036, 0.2813, 0], ["S", "8k", 0.25, 0.25, 0.1818], ["S", "8l", 0.2117, 0.9292, 0]], "relaxed_in": "r²SCAN", "starting_structure": "a calculated one from the Open Quantum Materials Database"}, "ground_state": {"method": "r²SCAN", "program": "dft", "energy_above_hull_meV_per_atom": 41, "magnetic_order": "none"}, "notes_on_the_results": {"notes": ["The bands have a gap of 2.61 eV, against a gap of 2.61 eV without spin–orbit coupling.", "Within 0.3 eV of their top, the valence bands have maxima at a point near k = (0, 0, 0.39) (2 valleys), at a point near k = (0, 0.42, 0) (2 valleys, 0.04 eV lower) and at a point near k = (0.01, 0.1, 0) (2 valleys, 0.18 eV lower). Here k is in the reciprocal axes of the conventional cell. Valleys with a barrier of under 15 meV between them count as one. Where two bands cross, the interpolation can make the crossing look like a valley.", "The sums count the calculated bands' states within 1.2 eV of the band edges, with BoltzTraP2's limit on the Fermi function's argument (fd._FD_XMAX) set to 60. For the second set, our script finds the mean squared velocity at each energy in bins of 0.005 meV, on up to eight randomly shifted k-meshes.", "BoltzTraP2 interpolated the bands from 643 k-points that symmetry leaves distinct, and misses further points near the edges by about 1 meV. The crystal's lattice planes lie up to 10.3 Å apart, so each k-point near a band edge was put on a line of 12 across the zone, at right angles to those planes. As a check, the sums were repeated with lines of half as many, and with a Fourier series that is smoother from one line to the next, each time with other random shifts. That changes the given tables of Seebeck coefficients and conductivities by 1% or less, with a coefficient's size taken as at least 86 μV/K and at most 500."]}, "run_times": {"this_property": ["r²SCAN+SOC single point with band energies, 3 runs (14 atoms, 32 k-points): from 12 s (bands at 26 k-points) to 3.8 min (bands at 196 k-points) on 16 vCPUs, summing to 4.7 min.", "r²SCAN+SOC single point with band energies, 2 runs (14 atoms, 32 k-points): 1.9 min (bands at 160 k-points) and 3.1 min (bands at 159 k-points) on 16 vCPUs (Intel Xeon).", "BoltzTraP2, band interpolation and Boltzmann transport, 3 runs (14 atoms, 13 bands): from 16 s (551 irreducible k-points) to 22 s (643 irreducible k-points) on 4 vCPUs (AMD EPYC), summing to 56 s.", "BoltzTraP2, band interpolation and search for valleys (14 atoms, 13 bands, 330 irreducible k-points): 2 s on 4 vCPUs (Intel Xeon).", "Together these used 2.6 vCPU-hours."]}}